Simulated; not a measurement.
{"formula": "Mn3TiO8", "space_group": "P6_3mc", "property": "relaxed structure and formation energy", "method": {"name": "r²SCAN+U (U = 1.7 eV on Mn and 1.4 eV on Ti)", "program": "dft", "known_error": "On oxides and halides with a U in our tests, it missed measured formation enthalpies by 0.03 eV per atom and volumes by 1% on average. Its competing phases and elements may have used any of our builds. Put on one zero, their energies agreed within 0.13 meV per atom in nine of ten, but about one magnetic run in fifty ended in another state."}, "notes": ["A learned potential took the relaxation's first steps, and DFT finished it. No distortion of lower symmetry was looked for, except any that an order of spins or orbitals brings, so the crystal may be unstable against one.", "The hull is built from a list of measured and predicted phases of these elements, in the same method. Most of those were relaxed by a learned potential and then loosely by DFT, which in a few left the potential's cell as it was.", "The energies of the metals with a U, and of O₂, F₂ and Cl₂, each have a shift that is fitted to measured formation enthalpies.", "A label such as O1 counts that element's sites, in the structure's order.", "The formation energy is relative to Mn's fitted energy, Ti's fitted energy and O₂'s fitted energy.", "The relaxed crystal is itself among the listed phases, one from the Materials Project.", "In our tests on oxides, the gap in r²SCAN with a U missed measured ones by 0.5 eV on average, and was about as often too wide as too narrow.", "r²SCAN+U can choose the wrong magnetic order, or give one to a crystal that really has none."], "caution": "Some of these results are doubtful; see the notes after them.", "structure": {"cell": {"a": 5.686, "c": 8.936}, "sites": [["Mn", "6c", 0.1681, 0.8319, 0], ["Ti", "2b", "1/3", "2/3", 0.2821], ["O", "2a", 0, 0, 0.1032], ["O", "2b", "1/3", "2/3", 0.8908], ["O", "6c", 0.1653, 0.8347, 0.3874], ["O", "6c", 0.4805, 0.5195, 0.1206]], "relaxed_in": "r²SCAN+U (U = 1.7 eV on Mn and 1.4 eV on Ti)", "before_relaxation": {"source": "a calculated one from the Alexandria database", "space_group": "P6_3mc", "cell": {"a": 5.803, "c": 9.023}, "sites": [["Mn", "6c", 0.1684, 0.8316, 0], ["Ti", "2b", "1/3", "2/3", 0.2853], ["O", "2a", 0, 0, 0.103], ["O", "2b", "1/3", "2/3", 0.8905], ["O", "6c", 0.167, 0.833, 0.3869], ["O", "6c", 0.4796, 0.5204, 0.1217]]}}, "values": {"formation_energy_eV_per_atom": -2.153, "energy_above_hull_meV_per_atom": 49, "band_gap_eV": 2.17, "gap_is_direct": false, "least_direct_gap_eV": 2.29, "density_g_per_cm3": 4.52, "volume_Å3_per_atom": 10.42, "magnetic_order": "ferromagnetic", "kind_of_order_is_decided_in_this_method": true, "net_moment_μB_per_formula_unit": 9.0, "dimensions_of_bonding": 3, "is_polar": true, "nearest_neighbours_Å": {"Mn–O": 1.88, "Ti–O": 1.9}, "neighbours": {"Mn": "6 O (2 at 1.88, 2 at 1.90 and 2 at 1.93 Å) [MnO₆ octahedron, angles 83 to 98°]", "Ti": "6 O (3 at 1.90 and 3 at 2.05 Å) [TiO₆ octahedron, angles 76 to 98°]", "O1": "3 Mn at 1.90 Å", "O2": "3 Mn at 1.90 Å", "O3": "1 Ti at 1.90 Å and 2 Mn at 1.93 Å", "O4": "2 Mn at 1.88 Å and 1 Ti at 2.05 Å"}, "shortest_distances_of_other_pairs_Å": {"Mn–Mn": 2.82, "Mn–Ti": 3.0}, "lowest_mixture_of_other_formulas": [{"formula": "MnO2", "space_group": "P4_2/mnm", "share_of_atoms": 0.75, "formation_energy_eV_per_atom": -1.836, "structure_is_from": "the Materials Project"}, {"formula": "TiO2", "space_group": "I4_1/amd", "share_of_atoms": 0.25, "formation_energy_eV_per_atom": -3.301, "structure_is_from": "the Materials Project"}], "energy_above_that_mixture_meV_per_atom": 49}, "notes_on_the_results": {"notes": ["Through its 6 O, Mn shares edges with 4 Mn and 1 Ti, and corners with 2 Ti. Through its 6 O, Ti shares edges with 3 Mn, and corners with 6 Mn.", "The TiO₂ in the mixture lies 8 meV per atom below its usual form, which is in space group P4_2/mnm (COD 9001681).", "Learned potentials relaxed some other structures of this formula and put them higher, and DFT didn't calculate them, so one may still be lower. The nearest is in space group R-3m, and is estimated to lie about 55 meV per atom higher.", "Occupations of the d shells' natural orbitals, out of 1 for each spin, with U = 1.7 eV on Mn and 1.4 eV on Ti: Mn, majority 0.99 × 3, 0.51, 0.49 and minority 0.33, 0.32, 0.14, 0.11, 0.10; Ti, majority 0.29 × 2, 0.20, 0.16 × 2 and minority 0.28 × 2, 0.17, 0.14 × 2.", "The band gap is indirect, from K to M. Both edges of the gap belong to the majority spin. The least direct gap within one spin lies at K."]}, "run_times": {"relaxation_and_ground_state": ["The learned potential PET-OMat, first guess at the structure, which DFT may not use (24 atoms): 7 s on 4 vCPUs (AMD EPYC).", "r²SCAN+U single point, 6 runs (24 atoms): from 10 s (48 k-points, light settings) to 26 s (48 k-points, spin-polarised) on 4 vCPUs (AMD EPYC), summing to 1.9 min.", "r²SCAN+U single point, 13 runs (spin-polarised): from 10 s (24 atoms, 48 k-points, light settings) to 35 s (48 atoms, 147 k-points) on 16 vCPUs (AMD EPYC), summing to 3.9 min.", "r²SCAN+U relaxation (24 atoms, 48 k-points, spin-polarised, 7 steps): 17 s on 16 vCPUs (AMD EPYC).", "r²SCAN+U single point with band energies, 3 runs (24 atoms, 294 k-points, spin-polarised): from 25 s (bands at 18 k-points) to 36 s (bands at 50 k-points) on 16 vCPUs (AMD EPYC), summing to 88 s.", "Together these used 99 vCPU-minutes."]}}